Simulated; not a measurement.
{"formula": "AlAs", "space_group": "F-43m", "property": "an insulator's onset of absorption, refractive index and limiting solar efficiency", "method": {"name": "an absorption spectrum, starting from the crystal as relaxed in r²SCAN", "program": "dft", "settings": {"gap": "own", "wavelength": 589, "thickness": 500}, "run_in": "r²SCAN", "by_quantity": ["optical gap: r²SCAN with independent particles and r²SCAN's gap, where absorption reaches 1 per μm; by direct transitions alone, 0.87 eV above the indirect gap", "birefringence: r²SCAN with independent particles and r²SCAN's gap, at 589 nm; in size", "birefringence: r²SCAN with independent particles and r²SCAN's gap, at long wavelengths; in size", "electronic permittivity: r²SCAN with independent particles and r²SCAN's gap", "refractive index: r²SCAN with independent particles and r²SCAN's gap, at 589 nm", "refractive index: r²SCAN with independent particles and r²SCAN's gap, at long wavelengths"], "in_general": "Direct transitions are summed as independent particles, usually on r²SCAN's bands, and all are moved by one shift, to the chosen method's least direct gap. Excitons, local fields, phonons and spin–orbit coupling are left out. Abbe numbers are typically a quarter too high, and absorption near the edge is often only half the measured. The DFT code gives the shifted dielectric function and the gap's transitions, from few k-points, since it interpolates by k·p theory. Our own scripts work out the absorption, indices, Kane energy and a film's limiting efficiency under NREL's ASTM G173 spectrum."}, "structure": {"cell": {"a": 5.678}, "sites": [["Al", "4a", 0, 0, 0], ["As", "4c", 0.25, 0.25, 0.25]], "relaxed_in": "r²SCAN", "starting_structure": "a measured one from the Crystallography Open Database"}, "values": {"photon_energy_at_which_absorption_reaches_1_per_μm_in_eV": "2.68 (by direct transitions alone, 0.87 eV above the indirect gap)", "height_of_the_onset_of_absorption_above_the_band_gap_in_eV": 0.87, "Kane_energy_of_the_transition_across_the_least_direct_gap_in_eV": 17.84, "spread_of_the_onset_of_absorption_between_polarisations_in_eV": 0, "absorption_coefficient_at_589_nm_in_per_μm": 0, "limiting_solar_efficiency_of_a_film_500_nm_thick_in_%": 5.5, "refractive_index_at_589_nm": 3.2, "refractive_index_at_589_nm_if_that_lies_below_the_direct_gap": 3.2, "long-wave_refractive_index_by_independent_particles": 2.9, "electronic_permittivity_by_independent_particles": 8.43, "birefringence_at_589_nm": 0, "birefringence_at_589_nm_if_that_lies_below_the_direct_gap": 0, "long-wave_birefringence_by_independent_particles": 0, "Abbe_number": null}, "notes_on_the_results": {"notes": ["Optical spectrum by independent particles, in the DFT code with r²SCAN, without excitons, local fields, phonons or spin–orbit coupling. The least direct gap is the same as in r²SCAN, 2.63 eV. The band gap in r²SCAN is 1.81 eV, and without phonons nothing is absorbed between the two.", "The transition across r²SCAN's least direct gap, at Γ, is allowed: its Kane energy 2|p|²/m is 17.84 eV, as a mean over polarisations. That is summed over the 3 transitions within about 0.03 eV of the lowest.", "Averaged over polarisations, absorption reaches 1 per μm (10⁴ cm⁻¹) at 2.68 eV, which is 0.87 eV above the band gap of 1.81 eV, and 10 per μm at 3.46 eV. At 589 nm (2.10 eV) there is none.", "Up to 10 eV, the mean ε₂ has peaks of 36 at 4.7 eV and 14 at 5.9 eV.", "With the ions held, the mean permittivity is 8.43 in the static limit, for a long-wave index of 2.90. At 589 nm the refractive index is 3.20. The index rises by 0.2873 from 656 to 486 nm, for an Abbe number of 7.7, which doesn't count, since the crystal absorbs at or near those wavelengths.", "Sunlight (AM1.5G) offers 19.3 mA/cm² above the band gap of 1.81 eV, of which a film 500 nm thick on a mirror, with no reflection at its front, absorbs 4.0 by direct transitions. With only the radiative loss of a perfect absorber with that gap, the film's efficiency would be 5.5%."]}, "run_times": {"this_calculation": ["r²SCAN single point with independent-particle optics, 2 runs (2 atoms, 7×7×7 k-mesh): 2 s (1 k-point for the optics, 5 empty bands) and 6 s (10 empty bands) on 4 vCPUs (Intel Xeon)."]}}